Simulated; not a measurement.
{"formula": "RbLaW2O8", "space_group": "C2/m", "property": "point defect", "of": {"defect": "La vacancy"}, "method": {"name": "HSE06 supercell at one k-point, with the atoms held where r²SCAN left them after a search in PBEsol, and corrected for its size", "program": "VASP 6.6.1, with our DFT code for the band gap and the permittivities, and pydefect 0.10.1 for the correction", "known_error": "This sort of defect wasn't checked systematically, but donors' levels deeper than 0.1 eV were 0.3 eV from measured ones on average, and anion vacancies' 0.5 eV; it binds localised holes less deeply than our study in r²SCAN, by up to 2 eV in the widest gaps."}, "notes": ["Charges from +3 to −3 were calculated, in a supercell of 96 atoms whose images lie 10.9 Å apart. There, at one mean-value k-point, away from Γ, VASP relaxed 59 defect structures with PBEsol, and then, with r²SCAN, the best at each charge that the defect held. A relaxation stops, often at its first step in the second functional, once it is predicted to gain under 4 meV more in the first or 8 meV in the second, and that gain is counted. One that runs out of steps may have up to 50 meV left. The size correction (after Kumagai and Oba) uses a static permittivity of 12.3 to 14.2 by axis.", "Each charge's spin was chosen at a k-point that splits degenerate levels, and in PBEsol unless another came close there, so a higher one may be the true one. Only the nearest neighbours are listed, so longer bonds may be left out.", "The remaining notes are on the crystal's structure and ground state.", "In a wide-gap oxide of Ti, V, Nb, Ta, Mo or W, the gap in r²SCAN is typically 0 to 15% below the measured edge of absorption, by our tests."], "caution": "Some of these results are doubtful; see the notes after them.", "values": {"host_band_gap_eV": 5.2, "stable_charges": [3, 1, -3], "further_charges_may_be_stable": true, "transition_levels": [{"charges": "+3/+1", "above_valence_band_eV": 0.7, "below_conduction_band_eV": 4.49}, {"charges": "+1/-3", "above_valence_band_eV": 1.81, "below_conduction_band_eV": 3.39}]}, "structure": {"cell": {"a": 10.39, "b": 10.941, "c": 7.682, "beta": 126.03}, "sites": [["Rb", "4i", 0.1853, 0, 0.5322], ["La", "4g", 0, 0.1973, 0], ["W", "4h", 0, 0.3369, 0.5], ["W", "4i", 0.3024, 0, 0.0672], ["O", "4i", 0.0836, 0, 0.9084], ["O", "4i", 0.4859, 0, 0.6547], ["O", "8j", 0.0438, 0.2389, 0.3571], ["O", "8j", 0.1667, 0.3745, 0.0519], ["O", "8j", 0.2154, 0.3743, 0.7307]], "relaxed_in": "r²SCAN", "starting_structure": "a measured one from the Crystallography Open Database"}, "ground_state": {"method": "r²SCAN", "program": "our DFT code", "energy_above_hull_meV_per_atom": 0, "magnetic_order": "none"}, "notes_on_the_results": {"notes": ["VASP then ran HSE06 on seven of the defect's structures and on the perfect cell, with the atoms held. Those are the states that were stable in r²SCAN or might become so, and the hybrid hasn't tested any other charge. The valence-band top is the perfect cell's highest level, moved by r²SCAN's step from its k-point to the true top, and the gap of 5.2 eV is HSE06's by our DFT code. These values leave out spin–orbit coupling, which narrows the ground state's gap by 0.08 eV.", "As the Fermi level rises through the gap, the defect's charge goes from +3 to +1, then −3. (+3/+1) lies 0.70 eV above the valence-band top and 4.49 eV below the conduction-band bottom. It takes more than one electron at once (negative U), and there the charge +2 lies 0.38 eV higher. (+1/−3) lies 1.81 eV above the valence-band top and 3.39 eV below the conduction-band bottom. It takes more than one electron at once (negative U), and there the charge 0 lies 0.62 eV higher, −1 lies 0.37 eV higher and −2 lies 0.40 eV higher.", "Counting from the valence-band top, the study from r²SCAN's energies, in the same gap, has (+3/+1) at 0.67 eV; (+1/−2) at 1.69 eV; (−2/−3) at 1.72 eV. That study's energy at a charge of −2 isn't plain r²SCAN's, whose self-interaction tends to spread a carrier. The trapped hole's energy is taken from its orbital, as calculated in the same structure without that carrier.", "At a charge of −3, its 8 nearest O (at first 2.47 to 2.57 Å away) move about 0.15 Å outwards. At a charge of +1, with two unpaired electrons and 98% of the atoms' spin on two O, one O atom nearby moves 1.1 Å towards the site, and then has 1 O at 1.22 Å, while one other O atom moves 1.0 Å towards the site. At a charge of +3, with two unpaired electrons and 89% of the atoms' spin on four O, its 8 nearest O (at first 2.47 to 2.57 Å away) move by up to 0.2 Å outwards and 0.3 Å inwards, and 4 atoms have between them formed 2 O–O bonds of 1.31 Å.", "At a charge of +2, HSE06 leaves a force of 2.1 eV/Å, net of any in the perfect cell, on an atom of a localised state that misses being stable by 0.38 eV, so that state might gain up to some tenths of an eV by relaxing. With self-interaction taken out, the study in r²SCAN traps a hole 1.72 eV from the valence-band top, at a charge of −2. Methods can differ by half an eV or more on such a carrier, even on one structure.", "At a charge of +3 at least one starting structure didn't settle, or rearranged the whole cell, and is left out. At a charge of −1 or above, the vacancy's holes can bond the anions around it in many ways. So further starting structures brought those anions together, or moved one towards the empty site. The most promising new structures, if any, were also relaxed in r²SCAN, and count where it finds them clearly lower. A still lower one isn't ruled out.", "The study in r²SCAN has these doubts, which the hybrid hasn't tested. With the Fermi level at the valence-band top, W on La's site and a distant vacancy of W together cost 2.4 eV less, so there this vacancy may turn into such a pair.", "In the study in r²SCAN, the last hole at a charge of +3 is bound hardly more deeply, if at all, than one that traps itself in the perfect crystal, which gains 0.74 eV with its self-interaction avoided. So it may belong or pass to the host, and that charge may not be stable. In such a compound of W, HSE06's gap may be too wide as well as too narrow, and the levels' depths err with it.", "Another form of this crystal is 2 meV per atom lower, so this one may be unstable to a distortion that this supercell can't hold."]}, "run_times": {"this_property": ["Our DFT code, r²SCAN single point (24 atoms, 3×3×3 k-mesh): 12 s on 4 vCPUs (Intel Xeon 6975P-C).", "Our DFT code, HSE06 single point with band energies (24 atoms, 16 k-points, bands at 4 k-points): 57 s on 16 vCPUs (AMD EPYC).", "Our DFT code, r²SCAN single point with band energies (24 atoms, 60 k-points, bands at 4 k-points): 9 s on 16 vCPUs (Intel Xeon).", "Our DFT code, r²SCAN DFPT Γ-point phonons, permittivity and Born charges with their ground state (24 atoms, 3×3×3 k-mesh, further k-points of its own for the field's response): 6 s on one H100 GPU.", "pydefect, finite-size charge corrections, 81 runs: 1 to 5 s each on 4 vCPUs, summing to 3.6 min.", "Its runs, timed or not, include those on the perfect crystal, and the semilocal search for the defect's structures."]}}